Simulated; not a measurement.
{"conductor": "CuAl2 (θ phase)", "boundary": "(211) twin boundary", "disorientation_deg": 68, "guest": "Si in place of Al", "series": ["The resistance that guests add to the (211) twin boundary of CuAl2 (θ phase)", "The resistance that Si adds to conductors' grain boundaries"], "method": "Landauer transmission at zero bias between two semi-infinite perfect crystals, from plane-wave PAW DFT in our DFT code, in r²SCAN, PBEsol and LAK (the meta-GGA of Lebeda, Aschebrock and Kümmel), all on one structure. The junction's potential comes from a slab of 120 atoms, with about 15 Å or more of each crystal, k-points that span 38 Å or more, a Gaussian smearing of 0.1 eV and no search for lower electronic states. Each crystal's potential comes from a bulk run of its own. The plane waves fade out smoothly around 450 eV in r²SCAN, 360 eV in PBEsol and 570 eV in LAK. The conductance per area, G, is averaged over the electrons' energies at 300 K, with the atoms at rest, and is summed over 1,271 inequivalent k-points in r²SCAN, which the program refined. With G₁ and G₂ the perfect crystals' ballistic conductances, the specific resistance is 1/G − (1/G₁ + 1/G₂)/2, a formula that takes the arriving electrons' directions to be randomised. 1 fΩ m² is 10⁻¹⁵ Ω m². Those sizes and methods are of the cell with 2.71 guests per nm². The clean boundary has the same cutoffs, in its own repeat.", "structure_found_by": "The clean boundary is flat, ordered and at 0 K. 873 trials on interatomic potentials, ranked by the learned potential PET-MAD, proposed its forms, at the crystal's own composition. r²SCAN relaxed the best in a periodic bicrystal, whose boundaries are about 14 Å apart, and this is the lowest that ended soundly, or the simplest that ties with it. It was then set between two perfect crystals at r²SCAN's lattice, which were held at the offset of that bicrystal's grains, and r²SCAN relaxed the 19 Å between them again, in a slab with about 7 Å or more of each. At 1.36 guests per nm², a learned potential proposed the guest's sites, r²SCAN relaxed 12 of them, and the lowest sound one was taken. Each denser cell starts from that site in a smaller repeat, with no new search, so it needn't be the lowest form at its coverage, and whether it would form wasn't calculated. Every cell was relaxed as a bicrystal with guests at one of its two boundaries, whose grains could part and slide, and then between perfect crystals as the clean one was. The guests are an ordered array, and not a random one. The dilute guest had no moment over 0.1 μB, so no cell has spin.", "tests": "On 15 ordered grain boundaries in 11 conductors, 25 Å of each crystal in the slab changed the resistance by at most 0.5%. Relaxing a region about 10 Å thicker around each of those boundaries changed its resistance by at most 2%. As a second code, SIESTA with TBtrans repeated 200 of our smaller ordered boundaries in PBEsol, on the same structures and by the same formula. Of those, 95 had a guest, and 183 were drawn at random. It gave no result on 2 more. Our DFT code's whole resistance differed from SIESTA's by a median 1.3%, and by at most 20%. In seven null tests, in which the guest was the host's own atom in a shaken supercell, the resistance came within 1.5% of the clean boundary's, and our margin for a real change is twice that. Without the refined run, what the guests add in the main method moved by a median 0.2% of the clean boundary's resistance, and by at most 3%, in 51 cells of 19 cases. A null test at copper's coherent twin was then 3.6% off, so without that run the margin is 7% at a boundary that reflects under a tenth.", "lab_check": "We found no usable measurement of what a known amount of an impurity adds to a boundary's resistance. On elemental metals' clean boundaries this method missed its lab check, as in earlier studies, since real polycrystals resisted up to several times as much.", "doubts": ["Some of these results are doubtful; see the notes after them."], "the_dilute_site": {"about": "In r²SCAN, PBEsol and RPBE, on r²SCAN's structures, scaled to each method's lattice, at a fixed length and at 0 K. A negative energy favours the boundary over the guest's lowest such site in the bulk. In 20 tests, twice the area moved such an energy by about 0.04 eV on average (3 to 6% of the mean size), and by 0.2 eV at most. The lab check above isn't of these energies.", "sort": "in place of Al", "distance_from_the_boundary's_plane_A": 0.91, "segregation_energy_eV": {"r²SCAN": -0.09, "PBEsol": -0.08, "RPBE": -0.08}}, "by_coverage": [{"guests_per_nm2": 1.36, "guests'_spacing_along_their_rows_and_between_those_A": [8.4, 8.8], "doubts": ["Some of these results are doubtful; see the notes after them."], "results": {"r²SCAN": {"specific_resistance_fOhm_m2": 0.942, "conductance_per_fOhm_m2": 0.5017, "perfect_crystal's_ballistic_conductance_per_fOhm_m2": 0.951, "percent_of_channels_reflected": 47.3, "program's_estimate_of_the_k_sum's_error_in_the_conductance_percent": 0.8}, "PBEsol": {"specific_resistance_fOhm_m2": 0.895, "conductance_per_fOhm_m2": 0.5239, "perfect_crystal's_ballistic_conductance_per_fOhm_m2": 0.987, "percent_of_channels_reflected": 46.9, "program's_estimate_of_the_k_sum's_error_in_the_conductance_percent": 0.7}, "LAK": {"specific_resistance_fOhm_m2": 0.977, "conductance_per_fOhm_m2": 0.4879, "perfect_crystal's_ballistic_conductance_per_fOhm_m2": 0.933, "percent_of_channels_reflected": 47.7, "program's_estimate_of_the_k_sum's_error_in_the_conductance_percent": 0.8}}, "clean_boundary's_specific_resistance_fOhm_m2": {"r²SCAN": 0.914, "PBEsol": 0.867, "LAK": 0.948}, "added_resistance_fOhm_m2": {"r²SCAN": 0.028, "PBEsol": 0.029, "LAK": 0.029}, "added_as_percent_of_the_clean": {"r²SCAN": 3, "PBEsol": 3, "LAK": 3}, "agreement": "All 3 methods with a value have it raise the resistance, by 3%.", "in_r²SCAN": {"guest's_neighbours_within_1.25_times_its_shortest_bonds_A": {"Cu": [2.4, 2.41, 2.49], "Al": [2.63, 2.63, 2.68, 2.78, 2.86]}, "widening_over_the_clean_boundary_A": -0.03, "grains'_slide_from_the_start_A": 0.07, "largest_change_in_a_distance_under_3.5_A_from_the_start_A": 0.05, "guest's_Bader_charge_e": -1.15}, "notes_on_the_results": {"doubts": ["In r²SCAN and PBEsol and LAK this cell or the clean one lacks the second, refined self-consistent run, so their difference is less sure."]}}, {"guests_per_nm2": 2.71, "guests'_spacing_along_their_rows_and_between_those_A": [4.9, 7.6], "doubts": ["Some of these results are doubtful; see the notes after them."], "results": {"r²SCAN": {"specific_resistance_fOhm_m2": 0.963, "conductance_per_fOhm_m2": 0.4963, "perfect_crystal's_ballistic_conductance_per_fOhm_m2": 0.951, "percent_of_channels_reflected": 47.8, "program's_estimate_of_the_k_sum's_error_in_the_conductance_percent": 0.7}, "PBEsol": {"specific_resistance_fOhm_m2": 0.914, "conductance_per_fOhm_m2": 0.5189, "perfect_crystal's_ballistic_conductance_per_fOhm_m2": 0.987, "percent_of_channels_reflected": 47.4, "program's_estimate_of_the_k_sum's_error_in_the_conductance_percent": 0.7}, "LAK": {"specific_resistance_fOhm_m2": 0.997, "conductance_per_fOhm_m2": 0.4833, "perfect_crystal's_ballistic_conductance_per_fOhm_m2": 0.932, "percent_of_channels_reflected": 48.2, "program's_estimate_of_the_k_sum's_error_in_the_conductance_percent": 0.8}}, "clean_boundary's_specific_resistance_fOhm_m2": {"r²SCAN": 0.914, "PBEsol": 0.867, "LAK": 0.948}, "added_resistance_fOhm_m2": {"r²SCAN": 0.049, "PBEsol": 0.048, "LAK": 0.049}, "added_as_percent_of_the_clean": {"r²SCAN": 5, "PBEsol": 6, "LAK": 5}, "agreement": "All 3 methods with a value have it raise the resistance, by 5% to 6%.", "in_r²SCAN": {"guest's_neighbours_within_1.25_times_its_shortest_bonds_A": {"Cu": [2.39, 2.39, 2.49], "Al": [2.62, 2.62, 2.7, 2.87, 2.87]}, "widening_over_the_clean_boundary_A": -0.06, "grains'_slide_from_the_start_A": 0.19, "largest_change_in_a_distance_under_3.5_A_from_the_start_A": 0.09, "guest's_Bader_charge_e": -1.08}, "notes_on_the_results": {"doubts": ["In r²SCAN and PBEsol and LAK this cell or the clean one lacks the second, refined self-consistent run, so their difference is less sure."]}}], "the_boundary": {"about": "In r²SCAN, for the clean boundary in the periodic bicrystal. A bond joins unlike atoms within 3.2 Å. An atom is disturbed if its neighbours lie, as a root mean square, over a tenth of the shortest bond from their places in either grain.", "lattice_constants_A": [6.001, 6.001, 4.8], "energy_J_m2": 0.283, "excess_volume_A3_per_A2": 0.0, "repeat's_area_A2": 36.9, "the_boundary's_plane_is": "no mirror or glide plane", "disturbed_atoms_per_nm2": 35.2, "net_bonds_missing_per_nm2": 2.7, "shortest_distances_A": {"bicrystal": {"Al–Al": 2.63, "Al–Cu": 2.45, "Cu–Cu": 2.38}, "bulk": {"Al–Al": 2.7, "Al–Cu": 2.56, "Cu–Cu": 2.4}}}, "structure_at_2.71_guests_per_nm2": {"guest's_place_among_the_atoms_between_counted_from_0": 25, "repeat_in_the_plane_A": [[7.6847, 0.0, 0.0], [0.8445, 4.8015, 0.0]], "lower_crystal": {"fills_the_heights_below_A": 4.836, "vectors_A": [[0.8445, 4.8015, 0.0], [-7.6847, 0.0, 0.0], [-3.8423, -1.8753, 2.3425]], "atoms_A": [["Cu", 8.476, 4.688, 6.593], ["Cu", 6.977, 6.151, 7.764], ["Al", 12.315, 5.289, 8.298], ["Al", 6.98, 3.676, 8.402], ["Al", 9.972, 3.145, 7.977], ["Al", 9.324, 5.82, 8.723]]}, "atoms_between_A": [["Cu", 2.295, 3.229, 5.419], ["Al", 5.294, 0.23, 5.632], ["Al", 7.636, 2.361, 5.952], ["Al", 2.296, 0.752, 6.062], ["Al", 4.642, 2.903, 6.382], ["Cu", 8.481, 4.688, 6.597], ["Cu", 6.135, 1.36, 7.767], ["Al", 2.284, 3.137, 7.983], ["Al", 3.784, 0.498, 8.307], ["Al", 6.968, 3.685, 8.378], ["Al", 0.795, 1.005, 8.729], ["Cu", 4.624, 2.833, 8.933], ["Cu", 3.13, 4.271, 10.136], ["Al", 6.126, 1.318, 10.305], ["Al", 0.788, 3.397, 10.579], ["Al", 3.155, 1.799, 10.777], ["Al", 5.46, 4.008, 11.069], ["Cu", 0.789, 0.917, 11.296], ["Cu", 6.952, 2.471, 12.362], ["Al", 3.084, 4.121, 12.707], ["Al", 7.798, 4.732, 12.988], ["Al", 4.7, 1.737, 13.029], ["Al", 1.519, 1.983, 13.394], ["Cu", 5.417, 4.114, 13.647], ["Cu", 7.09, 2.808, 14.803], ["Si", 3.232, 0.778, 14.973], ["Al", 1.72, 3.764, 15.366], ["Al", 6.266, 0.46, 15.587], ["Al", 4.715, 2.891, 15.755], ["Cu", 1.009, 1.396, 15.9], ["Cu", 3.34, 4.658, 17.052], ["Al", 7.164, 2.906, 17.325], ["Al", 4.792, 0.716, 17.757], ["Al", 2.461, 2.356, 17.774], ["Al", 0.177, 0.242, 18.071], ["Cu", 4.814, 3.192, 18.274], ["Cu", 6.344, 1.753, 19.456], ["Al", 3.346, 4.739, 19.658], ["Al", 0.991, 2.619, 20.005], ["Al", 6.334, 4.213, 20.125], ["Al", 3.989, 2.069, 20.412], ["Cu", 0.167, 0.287, 20.621], ["Cu", 2.505, 3.616, 21.796], ["Al", 6.351, 1.824, 22.01], ["Al", 4.847, 4.477, 22.346], ["Al", 1.662, 1.287, 22.443], ["Al", 7.846, 3.953, 22.76], ["Cu", 4.003, 2.153, 22.974]], "upper_crystal": {"fills_the_heights_above_A": 23.558, "vectors_A": [[-0.8445, -4.8015, 0.0], [7.6847, 0.0, 0.0], [3.8423, 1.8753, 2.3425]], "atoms_A": [["Cu", 0.159, 0.277, 20.63], ["Cu", 1.658, -1.186, 21.801], ["Al", -3.68, -0.324, 22.335], ["Al", 1.655, 1.289, 22.439], ["Al", -1.337, 1.82, 22.014], ["Al", -0.689, -0.855, 22.76]]}}, "notes_on_the_results": {"doubts": ["Its disturbed atoms lie in separate layers, or spread over more than 9 Å, so it may include a fault beside the named boundary, and its values are those of the whole."]}, "run_times": ["r²SCAN relaxation between two leads, in our DFT code (84 atoms): 11 s on one H200.", "r²SCAN relaxation of a bicrystal and its third vector, in our DFT code, 2 runs (144 atoms): 108 to 163 s each on 32 vCPUs (AMD EPYC 9755, Intel Xeon).", "r²SCAN relaxation between two leads, in our DFT code, 2 runs (84 to 168 atoms): 92 to 204 s each on 32 vCPUs (Intel Xeon).", "r²SCAN transmission in our DFT code, 3 runs (120 to 240 atoms): 1,754 to 6,841 s each on 32 vCPUs (Intel Xeon).", "PBEsol transmission in our DFT code, 3 runs (120 to 240 atoms): 1,241 to 4,753 s each on 32 vCPUs (AMD EPYC 9755, Intel Xeon).", "LAK transmission in our DFT code, 3 runs (120 to 240 atoms): 1,526 to 5,826 s each on 32 vCPUs (AMD EPYC, AMD EPYC 9755).", "r²SCAN relaxation of a bicrystal and its third vector, in our DFT code, 2 runs (72 atoms): 87 to 125 s each on 16 vCPUs (AMD EPYC 9755, Intel Xeon)."]}